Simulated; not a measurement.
{"formula": "Y2AgAl", "space_group": "Fm-3m", "property": "orbital make-up of the electronic states", "method": {"name": "r²SCAN, with Löwdin's projections of the states", "program": "our DFT code", "known_error": "In our tests on 61 crystals, our DFT code and VASP agreed within 0.05 eV on a centre and 1 point on a share nine times in ten, but another choice of orbitals often changes a share by 10 to 60% of itself, and typically moves a centre by 0.1 eV, or by 0.3 for an early metal's d and 0.7 for a metal's p."}, "notes": ["Our DFT code projects the states on free atoms' orbitals, made orthogonal by Löwdin's method, and our own script averages over energy, so counts and shares are approximate.", "A shell's centre is the mean energy of the middle 80% of its filled states, over all its element's atoms, and its marks are the means around their 10% and 90% points. Its count includes its share of the bonds, so a formally empty shell has one too.", "Energies are from the Fermi level, and states are counted down to −12 eV, or −17 for Y 4d and Al 3p. A shell may have gaps between its marks, so its centre is a mean and needn't be a level. Weight in a distant band can pull a mark far out, and the centre too.", "Densities of states are of both spins, and are converged to about 5%, except beside narrow peaks and in dips. Those at the Fermi level are averaged over about 0.1 eV, so beside a steep edge they take in its tail.", "The rest of the states lies in shells that aren't named, such as most elements' outer s, or in no orbital, as between the atoms. Most metals' empty p shells aren't projected on, so their neighbours' counts and shares take in part of that weight.", "The d shell of Y is wide enough to take in part of the neighbours' states, so its weight in the filled states and at the Fermi level can be too high."], "values": {"filled_shells": {"Y 4d": {"electrons_per_atom": 2.1, "centre_eV": -1.96, "lower_mark_eV": -5.0, "upper_mark_eV": -0.3}, "Ag 4d": {"electrons_per_atom": 9.7, "centre_eV": -5.13, "lower_mark_eV": -5.4, "upper_mark_eV": -4.7}, "Al 3p": {"electrons_per_atom": 2.7, "centre_eV": -1.68, "lower_mark_eV": -4.2, "upper_mark_eV": -0.5}}, "states_at_the_fermi_level_per_eV_per_atom": 0.58, "mean_states_per_eV_per_atom_in_ranges_from_the_fermi_level": {"−1.5 to 0 eV": 0.65, "−0.3 to 0 eV": 0.43, "0 to 0.3 eV": 0.83, "0 to 1.5 eV": 0.81}, "shares_at_the_fermi_level_percent": {"Y 4d": 80, "Al 3p": 7, "Ag 4d": 3, "the rest": 10}, "states_at_the_fermi_level_per_eV_per_atom_of_its_element": {"Y 4d": 0.92, "Ag 4d": 0.077, "Al 3p": 0.16}}, "structure": {"cell": {"a": 7.281}, "sites": [["Y", "8c", 0.25, 0.25, 0.25], ["Ag", "4a", 0, 0, 0], ["Al", "4b", 0.5, 0.5, 0.5]], "relaxed_in": "r²SCAN", "starting_structure": "a calculated one from the Alexandria database"}, "ground_state": {"method": "r²SCAN", "program": "our DFT code", "energy_above_hull_meV_per_atom": 13, "magnetic_order": "none"}, "notes_on_the_results": {"notes": ["Within 1.5 eV of the Fermi level the density of states, per eV and atom and averaged over about 0.1 eV, is highest (1.19) at +1.20 eV. Within 1.5 eV of the Fermi level it is lowest (0.39) at −0.15 eV."]}, "run_times": {"this_property": ["Our DFT code, r²SCAN single point with density of states (4 atoms, 9×9×9 k-mesh, 16×16×16 k-mesh for the density of states): 13 s on 4 vCPUs (Intel Xeon)."]}}